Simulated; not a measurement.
{"material": "amorphous SiO₂/largely crystalline HfO₂ with an oxide layer of 50% Ga and 50% Y", "family": "dipole layers between amorphous silica and largely crystalline hafnia", "design": {"dopant": "Ga", "codopant": "Y", "share": 50}, "added_cations_1e14_per_cm2": {"Ga": 3.63, "Y": 3.63}, "method": "Learned potentials made this structure. NEP89 quenched the two films, and PET-MAD relaxed them, and then, with every mass set to 25 u, melted the middle of the stack at 5000 K, held it at 3200 K for 4.5 ps, cooled it to 1400 K in 9 ps and then to 100 K, and relaxed it. r²SCAN at 500 eV (PAW, Γ point, dipole correction) then relaxed it for up to 12 steps, towards 0.12 eV/Å. Atoms tagged 0 stayed where the potentials put them, and those tagged 2 moved as one body. The undoped stacks' and crystalline oxides' values were calculated beforehand in the DFT code, with the same PAW files. A threshold shift is the vacuum step of a blank, which is the same stack with a layer of HfO₂, less this stack's.", "check_against_measurements": "This method missed its check: for six elements, differences between mean shifts were 0.32 V off, where 0.25 was allowed and predicting no change gives 0.44. That supports a large change's direction, and not its size. The other quantities are unchecked. No measured shift was compared for Ga. Measured with Y alone, in other stacks: −0.14 V for 0.1 nm of its oxide, and −0.22 V for 0.7 nm (Zheng et al., IEEE Transactions on Electron Devices, 2022).", "limits": "There is no silicon channel, gate metal or fixed charge, and the layer was put at the interface by hand. The potentials have no explicit long-range electrostatics. PET-MAD's energies favour large dipoles more than r²SCAN's do, so it probably exaggerates differences between layers. The slab's free faces can set its gap. The melt's height is fixed by an assumed volume for each oxide, which the added thickness mostly repeats.", "note": "This is one small glass. Its step scatters from glass to glass by 0.6 to 1.2 V, depending on the layer, so only the mean of many is a prediction. A state's shares are as the DFT code divides it among the atoms, and another division would give other shares.", "zero_of_the_shifts": "The blank only adds HfO₂ to HfO₂, which should shift nothing, yet its vacuum step lies 0.26 ± 0.05 V from that of the stack with no layer, for an unknown cause. So the zero of these shifts is unsure by about that much, and those from the blank were mostly more negative than the measured ones. This layer's mean shift is negative from the blank and positive from the stack with no layer, so the calculation doesn't show which way it moves a threshold.", "threshold_shift_of_all_cells_V": {"mean": -0.249, "standard_error": 0.071, "cells": 126, "mean_from_the_stack_with_no_layer": 0.009}, "r2SCAN": {"vacuum_step_hafnia_less_silica_eV": -2.148, "slab_gap_eV": 3.715, "highest_filled_state_shares": {"Si": 0.02, "O": 0.96, "Hf": 0.01, "Y": 0.01, "Ga": 0.0}, "lowest_empty_state_shares": {"Si": 0.0, "O": 0.45, "Hf": 0.51, "Y": 0.0, "Ga": 0.04}, "threshold_shift_V": 0.608, "largest_force_left_eV_per_angstrom": 0.088, "dopants": {"Ga": {"effective_coordination_number": 4.38, "oxygen_bond_angstrom": 1.893, "share_of_its_oxygens_on_Si": 0.25, "share_of_its_oxygens_on_Hf": 0.75}, "Y": {"effective_coordination_number": 5.32, "oxygen_bond_angstrom": 2.284, "share_of_its_oxygens_on_Si": 0.61, "share_of_its_oxygens_on_Hf": 0.5}}, "Si_O_Si_bridges": 42, "oxygens_on_one_Si": 14, "O_O_bonds": 0}, "structure_from_the_learned_potentials": {"cell_angstrom": [10.5, 10.5, 29.0], "elements": "Si O Si O O O O Si Si Si O Si Si O O O O O Si O O O Si Si O O Si O O Si Si O Si O O O O O Si O O Si O O O O O Si Si O O O O Si Si O O O O O O Si Si O O O O Si O Si O O O Hf Hf O Hf Hf O Hf Hf O O O O O O O O O Hf Hf Hf O O O O O O O Hf Hf Hf Hf O O O O Hf O O O Hf O O Hf O O O O O Hf O O O O O Hf O O O O Hf O Hf Hf Hf Hf O O O O O Hf O O O O O Y Ga Y Ga Ga O Y O O O O O Y O Ga", "tags": "11111001000011011001110101010110000100111000010100101100000111001011101122211121121121111122211112121112121211111212221211212212111211111211122111111111111111111111", "positions_angstrom": [[6.303, 7.218, 9.548], [10.015, 1.723, 11.743], [1.7, 4.33, 10.645], [3.833, 0.767, 13.508], [7.526, 0.384, 10.091], [4.228, 0.771, 6.016], [3.615, 0.023, 8.37], [0.086, 6.793, 10.155], [8.544, 1.323, 6.131], [1.654, 8.799, 6.636], [7.317, 7.693, 6.113], [6.32, 3.353, 6.168], [1.7, 8.726, 11.986], [6.994, 3.155, 10.267], [10.498, 6.438, 8.557], [4.807, 6.703, 9.254], [0.422, 5.357, 10.968], [3.289, 8.769, 6.467], [4.272, 9.977, 6.985], [6.602, 6.765, 11.052], [5.688, 6.814, 17.884], [1.462, 8.246, 13.522], [1.027, 1.058, 5.847], [5.802, 2.735, 9.248], [3.034, 5.487, 8.033], [5.27, 1.246, 9.68], [7.544, 6.204, 6.755], [9.192, 7.3, 10.684], [8.376, 9.32, 7.996], [4.383, 9.876, 12.782], [7.018, 3.479, 11.893], [3.107, 3.1, 7.142], [0.102, 6.146, 6.977], [7.594, 2.522, 5.583], [7.888, 10.376, 5.716], [7.616, 2.184, 12.737], [9.104, 5.886, 6.448], [1.35, 9.315, 8.177], [3.79, 0.981, 15.265], [9.925, 0.01, 9.719], [1.267, 7.79, 10.738], [2.081, 4.222, 7.677], [1.308, 1.248, 7.452], [0.946, 4.78, 6.67], [2.177, 1.953, 5.069], [1.767, 3.385, 11.925], [8.712, 1.345, 7.776], [6.005, 10.376, 10.248], [7.343, 9.203, 6.716], [6.665, 4.953, 6.175], [5.525, 3.789, 12.409], [1.139, 9.95, 5.589], [5.592, 10.248, 11.787], [3.98, 5.362, 9.343], [8.544, 0.18, 8.9], [5.803, 9.532, 7.107], [6.145, 2.661, 7.646], [0.892, 7.412, 6.327], [7.179, 6.339, 8.334], [8.215, 4.587, 12.123], [1.476, 3.737, 9.138], [0.327, 0.622, 10.893], [2.012, 0.276, 8.564], [4.918, 3.121, 5.331], [3.014, 5.3, 10.653], [10.025, 1.533, 5.487], [1.724, 0.861, 10.053], [9.144, 1.861, 13.151], [4.718, 3.929, 9.365], [3.613, 2.255, 5.842], [6.055, 8.869, 9.585], [9.242, 0.471, 14.031], [2.029, 9.546, 22.082], [9.035, 7.874, 23.213], [0.296, 5.438, 21.604], [9.876, 9.02, 15.675], [9.025, 2.55, 21.019], [5.145, 8.824, 15.853], [9.044, 4.448, 22.11], [1.775, 2.479, 17.057], [5.406, 7.908, 19.527], [7.286, 6.629, 23.341], [5.851, 1.312, 18.73], [9.021, 1.691, 19.066], [5.533, 1.482, 22.787], [3.706, 8.854, 20.04], [7.424, 6.129, 19.656], [9.073, 6.681, 17.709], [0.405, 6.067, 19.601], [4.586, 2.601, 15.186], [3.776, 0.147, 22.62], [7.277, 0.146, 22.631], [5.532, 7.883, 23.206], [4.952, 9.316, 17.919], [3.81, 3.535, 20.539], [1.885, 1.81, 19.006], [7.288, 1.022, 20.842], [3.787, 9.069, 23.923], [2.181, 1.767, 15.166], [9.036, 1.478, 22.803], [0.193, 0.149, 18.884], [3.901, 5.724, 17.581], [3.743, 0.194, 18.797], [3.796, 5.441, 21.603], [3.725, 6.235, 19.573], [2.034, 1.482, 22.785], [7.4, 5.903, 15.847], [2.024, 6.975, 21.406], [7.111, 5.342, 17.662], [3.865, 1.016, 20.731], [8.905, 9.722, 18.417], [7.273, 3.532, 20.544], [2.035, 2.56, 20.978], [5.546, 4.455, 22.1], [7.789, 1.115, 16.53], [0.274, 0.144, 22.63], [5.526, 6.974, 21.4], [3.785, 6.627, 23.343], [0.196, 1.06, 16.952], [0.281, 9.064, 23.931], [0.119, 6.093, 15.622], [8.816, 7.202, 15.407], [7.275, 9.067, 23.931], [4.103, 6.959, 15.967], [2.045, 4.452, 22.101], [0.286, 6.623, 23.35], [7.571, 3.417, 17.287], [7.3, 5.439, 21.602], [0.281, 3.508, 20.611], [7.234, 8.714, 15.611], [2.308, 4.455, 17.218], [5.534, 9.547, 22.071], [5.854, 2.217, 16.798], [0.178, 8.709, 19.827], [0.423, 5.55, 17.601], [8.867, 7.812, 19.448], [5.554, 2.545, 21.017], [2.031, 7.878, 23.211], [7.11, 8.907, 19.775], [10.425, 3.618, 17.333], [0.269, 0.932, 20.798], [9.038, 6.971, 21.405], [9.029, 9.542, 22.085], [1.989, 7.849, 19.491], [4.864, 8.803, 13.875], [2.236, 5.09, 13.985], [9.032, 6.708, 13.504], [5.37, 0.396, 15.726], [9.866, 2.984, 14.058], [2.162, 6.91, 15.036], [7.468, 0.29, 19.087], [0.097, 4.792, 13.32], [9.085, 2.308, 17.272], [8.137, 6.411, 11.887], [0.762, 10.081, 12.082], [0.926, 10.317, 14.749], [3.068, 9.916, 15.595], [3.232, 9.202, 11.825], [3.688, 1.526, 17.201], [1.978, 9.74, 18.438], [1.975, 6.967, 17.621], [3.623, 3.41, 13.302], [5.255, 4.234, 17.505], [8.377, 10.191, 15.537]]}, "structure_after_r2SCAN": {"cell_angstrom": [10.5, 10.5, 29.0], "elements": "Si O Si O O O O Si Si Si O Si Si O O O O O Si O O O Si Si O O Si O O Si Si O Si O O O O O Si O O Si O O O O O Si Si O O O O Si Si O O O O O O Si Si O O O O Si O Si O O O Hf Hf O Hf Hf O Hf Hf O O O O O O O O O Hf Hf Hf O O O O O O O Hf Hf Hf Hf O O O O Hf O O O Hf O O Hf O O O O O Hf O O O O O Hf O O O O Hf O Hf Hf Hf Hf O O O O O Hf O O O O O Y Ga Y Ga Ga O Y O O O O O Y O Ga", "tags": "11111001000011011001110101010110000100111000010100101100000111001011101122211121121121111122211112121112121211111212221211212212111211111211122111111111111111111111", "positions_angstrom": [[6.299, 7.171, 9.544], [10.008, 1.649, 11.739], [1.661, 4.297, 10.61], [3.727, 0.466, 13.327], [7.543, 0.351, 10.106], [4.228, 0.771, 6.016], [3.615, 0.023, 8.37], [0.041, 6.743, 10.131], [8.544, 1.323, 6.131], [1.654, 8.799, 6.636], [7.317, 7.693, 6.113], [6.32, 3.353, 6.168], [1.733, 8.632, 11.801], [7.004, 3.1, 10.218], [10.498, 6.438, 8.557], [4.795, 6.671, 9.27], [0.39, 5.315, 10.953], [3.289, 8.769, 6.467], [4.272, 9.977, 6.985], [6.59, 6.661, 11.035], [5.661, 6.416, 17.601], [1.516, 8.094, 13.308], [1.027, 1.058, 5.847], [5.785, 2.701, 9.232], [3.034, 5.487, 8.033], [5.284, 1.202, 9.68], [7.544, 6.204, 6.755], [9.152, 7.258, 10.656], [8.376, 9.32, 7.996], [4.359, 9.643, 12.586], [7.01, 3.349, 11.847], [3.107, 3.1, 7.142], [0.102, 6.146, 6.977], [7.594, 2.522, 5.583], [7.888, 10.376, 5.716], [7.557, 2.017, 12.66], [9.104, 5.886, 6.448], [1.35, 9.315, 8.177], [3.729, 0.67, 15.052], [9.937, -0.01, 9.692], [1.247, 7.738, 10.572], [2.081, 4.222, 7.677], [1.308, 1.248, 7.452], [0.946, 4.78, 6.67], [2.177, 1.953, 5.069], [1.692, 3.289, 11.845], [8.712, 1.345, 7.776], [6.029, 10.323, 10.216], [7.343, 9.203, 6.716], [6.665, 4.953, 6.175], [5.523, 3.676, 12.358], [1.139, 9.95, 5.589], [5.637, 10.136, 11.754], [3.967, 5.331, 9.351], [8.544, 0.18, 8.9], [5.803, 9.532, 7.107], [6.145, 2.661, 7.646], [0.892, 7.412, 6.327], [7.179, 6.339, 8.334], [8.231, 4.421, 12.083], [1.451, 3.719, 9.109], [0.341, 0.589, 10.86], [2.012, 0.276, 8.564], [4.918, 3.121, 5.331], [2.989, 5.244, 10.658], [10.025, 1.533, 5.487], [1.732, 0.878, 10.046], [9.068, 1.674, 13.104], [4.692, 3.886, 9.381], [3.613, 2.255, 5.842], [6.088, 8.818, 9.557], [9.166, 0.214, 13.843], [1.998, 9.08, 21.748], [9.004, 7.408, 22.879], [0.265, 4.972, 21.27], [9.868, 8.697, 15.423], [8.998, 2.092, 20.7], [5.13, 8.484, 15.574], [9.014, 3.982, 21.776], [1.718, 2.116, 16.817], [5.36, 7.502, 19.229], [7.255, 6.163, 23.007], [5.792, 0.96, 18.483], [8.993, 1.283, 18.738], [5.502, 1.016, 22.453], [3.655, 8.434, 19.729], [7.42, 5.667, 19.334], [9.047, 6.295, 17.411], [0.378, 5.639, 19.29], [4.548, 2.286, 14.954], [3.745, -0.319, 22.286], [7.246, -0.32, 22.297], [5.502, 7.417, 22.872], [4.954, 8.945, 17.645], [3.781, 3.078, 20.204], [1.843, 1.353, 18.713], [7.276, 0.548, 20.509], [3.757, 8.603, 23.589], [2.131, 1.48, 14.935], [9.005, 1.012, 22.469], [0.136, -0.284, 18.562], [3.881, 5.341, 17.26], [3.671, -0.224, 18.473], [3.765, 4.975, 21.269], [3.69, 5.806, 19.252], [2.004, 1.016, 22.451], [7.359, 5.566, 15.534], [1.993, 6.509, 21.072], [7.084, 4.957, 17.331], [3.81, 0.56, 20.41], [8.847, 9.296, 18.107], [7.244, 3.069, 20.223], [2.011, 2.105, 20.669], [5.515, 3.989, 21.766], [7.72, 0.692, 16.338], [0.244, -0.322, 22.296], [5.495, 6.508, 21.066], [3.754, 6.161, 23.01], [0.149, 0.682, 16.651], [0.25, 8.598, 23.597], [0.104, 5.748, 15.373], [8.801, 6.885, 15.23], [7.244, 8.601, 23.597], [4.085, 6.645, 15.705], [2.014, 3.986, 21.767], [0.255, 6.157, 23.016], [7.548, 3.04, 16.957], [7.27, 4.973, 21.268], [0.254, 3.051, 20.29], [7.199, 8.372, 15.344], [2.27, 4.058, 17.024], [5.503, 9.081, 21.737], [5.82, 1.857, 16.528], [0.126, 8.28, 19.508], [0.418, 5.148, 17.305], [8.816, 7.385, 19.156], [5.526, 2.068, 20.657], [2.001, 7.412, 22.877], [7.074, 8.467, 19.485], [10.386, 3.235, 17.086], [0.218, 0.474, 20.473], [9.007, 6.505, 21.071], [8.998, 9.076, 21.751], [1.943, 7.43, 19.184], [4.755, 8.484, 13.626], [2.254, 4.868, 13.914], [9.12, 6.492, 13.348], [5.322, 0.06, 15.457], [9.744, 2.75, 14.098], [2.129, 6.746, 14.842], [7.424, -0.104, 18.717], [0.052, 4.531, 13.255], [9.053, 1.931, 16.944], [8.146, 6.246, 11.791], [0.81, 9.998, 11.996], [0.888, 10.061, 14.503], [3.007, 9.602, 15.407], [3.258, 9.062, 11.527], [3.644, 1.169, 16.929], [1.921, 9.308, 18.131], [1.953, 6.591, 17.307], [3.6, 3.255, 13.167], [5.235, 3.862, 17.194], [8.353, 9.831, 15.291]]}, "run_times": ["melt and quench of 2 cells with the learned potential PET-MAD, 64 runs (164 atoms): 1,965 to 5,488 s each on 4 vCPUs (AMD EPYC, Intel Xeon).", "r²SCAN relaxation, 127 runs (164 atoms): 103 to 983 s each on 16 vCPUs (AMD EPYC, Intel Xeon).", "HSE06 single point, 4 runs (164 atoms): 441 to 606 s each on 16 vCPUs (AMD EPYC)."]}